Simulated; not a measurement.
{"formula": "Na3Sr2PaTe6", "space_group": "C2/m", "property": "relaxed structure and formation energy", "method": {"name": "r²SCAN+rVV10", "program": "dft", "known_error": "On compounds of Pa to Cm in our tests, with or without rVV10, it missed over 50 measured formation enthalpies by 0.07 to 0.08 eV per atom and 147 volumes by 2.2% on average. Its competing phases and elements may have used any of our builds. Put on one zero, their energies agreed within 0.13 meV per atom in nine of ten, but about one magnetic run in fifty ended in another state."}, "notes": ["A learned potential took the relaxation's first steps, and DFT finished it. No distortion of lower symmetry was looked for, except any that an order of spins or orbitals brings, so the crystal may be unstable against one.", "The values with spin–orbit coupling rest on a further run, with no atom moved. All the others leave it out. With Pa to Cm we haven't tested the coupling's effect on the formation energy against measurement, and it can differ much between functionals and between programs.", "The hull is built from a list of measured and predicted phases of these elements, in the same method. Most of those were relaxed by a learned potential and then loosely by DFT, which in a few left the potential's cell as it was.", "In our tests the cohesive energies of Th to Cm missed by up to 1 eV per atom.", "A label such as Na1 counts that element's sites, in the structure's order.", "The formation energy is relative to bcc Na, fcc Sr (ferromagnetic in r²SCAN+rVV10, unlike the real metal; the moments lower that metal by about 8 meV per Sr atom), tetragonal Pa and trigonal Te.", "Our list of phases has no other structure of this formula, so none was compared.", "Few compounds of Pa have been made, so a missing competing phase is likelier than usual.", "Protactinium has no stable isotope, so this crystal is radioactive.", "The gap in r²SCAN+rVV10 is typically 20 to 30% too narrow, by our tests.", "With spin–orbit coupling a gap in r²SCAN+rVV10 is usually too narrow, so it needn't be nearer the real one than the gap without."], "values": {"formation_energy_eV_per_atom": -1.425, "energy_above_hull_meV_per_atom": 1, "cohesive_energy_eV_per_atom": 3.86, "band_gap_eV": 1.38, "gap_is_direct": true, "least_direct_gap_eV": 1.38, "density_g_per_cm3": 5.11, "volume_Å3_per_atom": 33.62, "magnetic_order": "none", "formation_energy_with_spin_orbit_eV_per_atom": -1.43, "band_gap_with_spin_orbit_eV": 1.18, "least_direct_gap_with_spin_orbit_eV": 1.18, "dimensions_of_bonding": 3, "is_polar": false, "nearest_neighbours_Å": {"Pa–Te": 3.01, "Na–Te": 3.18, "Sr–Te": 3.28}, "neighbours": {"Na1": "6 Te (4 at 3.18 and 2 at 3.45 Å) [NaTe₆ octahedron, angles 84 to 96°]", "Na2": "6 Te (2 at 3.19, 2 at 3.24 and 2 at 3.36 Å) [NaTe₆ octahedron, angles 83 to 94°]", "Sr": "6 Te (2 at 3.28, 2 at 3.29 and 2 at 3.30 Å) [SrTe₆ octahedron, angles 82 to 94°]", "Pa": "6 Te (2 at 3.01 and 4 at 3.04 Å) [PaTe₆ octahedron]", "Te1": "1 Pa at 3.01 Å, 3 Na (2 at 3.24 and 1 at 3.45 Å) and 2 Sr at 3.28 Å", "Te2": "1 Pa at 3.04 Å, 3 Na (1 at 3.18, 1 at 3.19 and 1 at 3.36 Å) and 2 Sr at 3.29 and 3.30 Å"}, "lowest_mixture_of_other_formulas": [{"formula": "Na3PaTe4", "space_group": "P2/c", "share_of_atoms": 0.667, "formation_energy_eV_per_atom": -1.119, "structure_is_from": "Alexandria"}, {"formula": "SrTe", "space_group": "Fm-3m", "share_of_atoms": 0.333, "formation_energy_eV_per_atom": -2.04, "structure_is_from": "the Materials Project"}], "energy_above_that_mixture_meV_per_atom": 1}, "structure": {"cell": {"a": 7.967, "b": 13.794, "c": 7.816, "beta": 110.04}, "sites": [["Na", "2a", 0, 0, 0], ["Na", "4g", 0, 0.328, 0], ["Sr", "4h", 0, 0.1664, 0.5], ["Pa", "2d", 0, 0.5, 0.5], ["Te", "4i", 0.2745, 0, 0.7406], ["Te", "8j", 0.2355, 0.3457, 0.7441]], "relaxed_in": "r²SCAN+rVV10", "before_relaxation": {"source": "a calculated one from the Alexandria database", "space_group": "C2/m", "cell": {"a": 8.049, "b": 13.944, "c": 7.933, "beta": 110.06}, "sites": [["Na", "2a", 0, 0, 0], ["Na", "4g", 0, 0.3285, 0], ["Sr", "4h", 0, 0.1665, 0.5], ["Pa", "2d", 0, 0.5, 0.5], ["Te", "4i", 0.2746, 0, 0.737], ["Te", "8j", 0.2339, 0.3463, 0.7407]]}}, "notes_on_the_results": {"notes": ["Through its 6 Te, each Na shares edges with 6 Na, 4 Sr and 2 Pa, and corners with 4 Sr and 2 Pa. Through its 6 Te, Sr shares edges with 6 Na, 3 Sr and 3 Pa, and corners with 6 Na. Through its 6 Te, Pa shares edges with 6 Na and 6 Sr, and corners with 6 Na.", "No moments survive from a start with parallel spins.", "The band gap is direct, at the zone-boundary point k = (0, 1, 0.5). The valence bands are as high at a point near k = (0.26, 0.38, −0.19), to within 0.01 eV. Here k is in the reciprocal axes of the conventional cell."]}, "run_times": {"relaxation_and_ground_state": ["The learned potential PET-MAD, first guess at the structure, which DFT may not use (12 atoms): 11 s on 4 vCPUs (AMD EPYC).", "r²SCAN+rVV10 single point, 2 runs (12 atoms, 3×3×3 k-mesh): 20 s and 23 s (spin-polarised) on 4 vCPUs (Intel Xeon).", "r²SCAN+rVV10 single point (12 atoms, 96 k-points): 11 s on 16 vCPUs (Intel Xeon).", "r²SCAN+rVV10 relaxation (12 atoms, 3×3×3 k-mesh, 6 steps): 11 s on 16 vCPUs (Intel Xeon).", "r²SCAN+rVV10 single point with band energies, 3 runs (12 atoms, 3×3×3 k-mesh): from 5 s (bands at 30 k-points) to 21 s (bands at 82 k-points) on 16 vCPUs, summing to 39 s.", "r²SCAN+rVV10+SOC single point with band energies, 2 runs (12 atoms, 3×3×3 k-mesh): 17 s (bands at 11 k-points) and 17 s (with a search for the band edges over many further k-points) on 16 vCPUs (Intel Xeon).", "Together these used 29 vCPU-minutes."]}}